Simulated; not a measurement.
{"conductor": "Ru (hcp)", "boundary": "(11-21)[1-100] symmetric tilt boundary", "disorientation_deg": 35, "guest": "B", "series": ["The resistance that guests add to the (11-21)[1-100] symmetric tilt boundary of Ru (hcp)", "The resistance that B adds to conductors' grain boundaries"], "method": "Landauer transmission at zero bias between two semi-infinite perfect crystals, from plane-wave PAW DFT in our DFT code, in r²SCAN, PBEsol and LAK (the meta-GGA of Lebeda, Aschebrock and Kümmel), all on one structure. The junction's potential comes from a slab of 78 atoms, with about 15 Å or more of each crystal, k-points that span 38 Å or more, a Gaussian smearing of 0.1 eV and no search for lower electronic states. Each crystal's potential comes from a bulk run of its own. The plane waves fade out smoothly around 450 eV in r²SCAN, 360 eV in PBEsol and 570 eV in LAK. The conductance per area, G, is averaged over the electrons' energies at 300 K, with the atoms at rest, and is summed over 691 inequivalent k-points in r²SCAN, which the program refined. With G₁ and G₂ the perfect crystals' ballistic conductances, the specific resistance is 1/G − (1/G₁ + 1/G₂)/2, a formula that takes the arriving electrons' directions to be randomised. 1 fΩ m² is 10⁻¹⁵ Ω m². Those sizes and methods are of the cell with 4.77 guests per nm². The clean boundary has the same cutoffs, in its own repeat.", "structure_found_by": "The clean boundary is flat, ordered and at 0 K. 2,897 trials on interatomic potentials, ranked by the learned potential PET-MAD, proposed its forms. r²SCAN relaxed the best in a periodic bicrystal, whose boundaries are about 13 Å apart, and this is the lowest that ended soundly, or the simplest that ties with it. It was then set between two perfect crystals at r²SCAN's lattice, which were held at the offset of that bicrystal's grains, and r²SCAN relaxed the 20 Å between them again, in a slab with about 7 Å or more of each. At 1.19 guests per nm², a learned potential proposed the guest's sites, r²SCAN relaxed 8 of them, and the lowest sound one was taken. Each denser cell starts from that site in a smaller repeat, with no new search, so it needn't be the lowest form at its coverage, and whether it would form wasn't calculated. Every cell was relaxed as a bicrystal with guests at one of its two boundaries, whose grains could part and slide, and then between perfect crystals as the clean one was. The guests are an ordered array, and not a random one. The dilute guest had no moment over 0.1 μB, so no cell has spin.", "tests": "On 15 ordered grain boundaries in 11 conductors, 25 Å of each crystal in the slab changed the resistance by at most 0.5%. Relaxing a region about 10 Å thicker around each of those boundaries changed its resistance by at most 2%. As a second code, SIESTA with TBtrans repeated 200 of our smaller ordered boundaries in PBEsol, on the same structures and by the same formula. Of those, 95 had a guest, and 183 were drawn at random. It gave no result on 2 more. Our DFT code's whole resistance differed from SIESTA's by a median 1.3%, and by at most 20%. In seven null tests, in which the guest was the host's own atom in a shaken supercell, the resistance came within 1.5% of the clean boundary's, and our margin for a real change is twice that. Without the refined run, what the guests add in the main method moved by a median 0.2% of the clean boundary's resistance, and by at most 3%, in 51 cells of 19 cases. A null test at copper's coherent twin was then 3.6% off, so without that run the margin is 7% at a boundary that reflects under a tenth.", "lab_check": "We found no usable measurement of what a known amount of an impurity adds to a boundary's resistance. On elemental metals' clean boundaries this method missed its lab check, as in earlier studies, since real polycrystals resisted up to several times as much.", "the_dilute_site": {"about": "In r²SCAN, PBEsol and RPBE, on r²SCAN's structures, scaled to each method's lattice, at a fixed length and at 0 K. A negative energy favours the boundary over the guest's lowest site in the bulk. In 20 tests, twice the area moved such an energy by about 0.04 eV on average (3 to 6% of the mean size), and by 0.2 eV at most. The lab check above isn't of these energies.", "sort": "an added atom", "distance_from_the_boundary's_plane_A": 0.29, "segregation_energy_eV": {"r²SCAN": -0.35, "PBEsol": -0.35, "RPBE": -0.32}}, "by_coverage": [{"guests_per_nm2": 1.19, "guests'_spacing_along_their_rows_and_between_those_A": [9.4, 9.0], "doubts": ["Some of these results are doubtful; see the notes after them."], "results": {"r²SCAN": {"specific_resistance_fOhm_m2": 0.472, "conductance_per_fOhm_m2": 0.9004, "perfect_crystal's_ballistic_conductance_per_fOhm_m2": 1.57, "percent_of_channels_reflected": 42.5, "program's_estimate_of_the_k_sum's_error_in_the_conductance_percent": 0.8}, "PBEsol": {"specific_resistance_fOhm_m2": 0.473, "conductance_per_fOhm_m2": 0.8974, "perfect_crystal's_ballistic_conductance_per_fOhm_m2": 1.56, "percent_of_channels_reflected": 42.5, "program's_estimate_of_the_k_sum's_error_in_the_conductance_percent": 0.8}, "LAK": {"specific_resistance_fOhm_m2": 0.477, "conductance_per_fOhm_m2": 0.8973, "perfect_crystal's_ballistic_conductance_per_fOhm_m2": 1.57, "percent_of_channels_reflected": 42.8, "program's_estimate_of_the_k_sum's_error_in_the_conductance_percent": 0.8}}, "clean_boundary's_specific_resistance_fOhm_m2": {"r²SCAN": 0.396, "PBEsol": 0.398, "LAK": 0.398}, "added_resistance_fOhm_m2": {"r²SCAN": 0.076, "PBEsol": 0.076, "LAK": 0.079}, "added_as_percent_of_the_clean": {"r²SCAN": 19, "PBEsol": 19, "LAK": 20}, "agreement": "All 3 methods with a value have it raise the resistance, by 19% to 20%.", "in_r²SCAN": {"guest's_neighbours_within_1.25_times_its_shortest_bonds_A": {"Ru": [1.96, 1.97, 2.04, 2.08, 2.12, 2.16]}, "widening_over_the_clean_boundary_A": 0.07, "grains'_slide_from_the_start_A": 0.1, "largest_change_in_a_distance_under_3.5_A_from_the_start_A": 0.07, "guest's_Bader_charge_e": -0.06}, "notes_on_the_results": {"doubts": ["In r²SCAN and PBEsol and LAK this cell or the clean one lacks the second, refined self-consistent run, so their difference is less sure."]}}, {"guests_per_nm2": 2.39, "guests'_spacing_along_their_rows_and_between_those_A": [5.0, 8.3], "doubts": ["Some of these results are doubtful; see the notes after them."], "results": {"r²SCAN": {"specific_resistance_fOhm_m2": 0.546, "conductance_per_fOhm_m2": 0.8444, "perfect_crystal's_ballistic_conductance_per_fOhm_m2": 1.57, "percent_of_channels_reflected": 46.1, "program's_estimate_of_the_k_sum's_error_in_the_conductance_percent": 0.7}, "PBEsol": {"specific_resistance_fOhm_m2": 0.547, "conductance_per_fOhm_m2": 0.8417, "perfect_crystal's_ballistic_conductance_per_fOhm_m2": 1.56, "percent_of_channels_reflected": 46.1, "program's_estimate_of_the_k_sum's_error_in_the_conductance_percent": 0.7}, "LAK": {"specific_resistance_fOhm_m2": 0.552, "conductance_per_fOhm_m2": 0.8411, "perfect_crystal's_ballistic_conductance_per_fOhm_m2": 1.57, "percent_of_channels_reflected": 46.5, "program's_estimate_of_the_k_sum's_error_in_the_conductance_percent": 0.7}}, "clean_boundary's_specific_resistance_fOhm_m2": {"r²SCAN": 0.396, "PBEsol": 0.398, "LAK": 0.398}, "added_resistance_fOhm_m2": {"r²SCAN": 0.15, "PBEsol": 0.15, "LAK": 0.155}, "added_as_percent_of_the_clean": {"r²SCAN": 38, "PBEsol": 38, "LAK": 39}, "agreement": "All 3 methods with a value have it raise the resistance, by 38% to 39%.", "in_r²SCAN": {"guest's_neighbours_within_1.25_times_its_shortest_bonds_A": {"Ru": [1.96, 1.98, 2.06, 2.08, 2.12, 2.16]}, "widening_over_the_clean_boundary_A": 0.15, "grains'_slide_from_the_start_A": 0.16, "largest_change_in_a_distance_under_3.5_A_from_the_start_A": 0.18, "guest's_Bader_charge_e": -0.07}, "notes_on_the_results": {"doubts": ["In r²SCAN and PBEsol and LAK this cell or the clean one lacks the second, refined self-consistent run, so their difference is less sure."]}}, {"guests_per_nm2": 4.77, "guests'_spacing_along_their_rows_and_between_those_A": [4.7, 4.5], "doubts": ["Some of these results are doubtful; see the notes after them."], "results": {"r²SCAN": {"specific_resistance_fOhm_m2": 0.652, "conductance_per_fOhm_m2": 0.7762, "perfect_crystal's_ballistic_conductance_per_fOhm_m2": 1.57, "percent_of_channels_reflected": 50.6, "program's_estimate_of_the_k_sum's_error_in_the_conductance_percent": 0.7}, "PBEsol": {"specific_resistance_fOhm_m2": 0.647, "conductance_per_fOhm_m2": 0.7775, "perfect_crystal's_ballistic_conductance_per_fOhm_m2": 1.56, "percent_of_channels_reflected": 50.3, "program's_estimate_of_the_k_sum's_error_in_the_conductance_percent": 0.7}, "LAK": {"specific_resistance_fOhm_m2": 0.664, "conductance_per_fOhm_m2": 0.7695, "perfect_crystal's_ballistic_conductance_per_fOhm_m2": 1.57, "percent_of_channels_reflected": 51.1, "program's_estimate_of_the_k_sum's_error_in_the_conductance_percent": 0.7}}, "clean_boundary's_specific_resistance_fOhm_m2": {"r²SCAN": 0.396, "PBEsol": 0.398, "LAK": 0.398}, "added_resistance_fOhm_m2": {"r²SCAN": 0.256, "PBEsol": 0.249, "LAK": 0.266}, "added_as_percent_of_the_clean": {"r²SCAN": 65, "PBEsol": 63, "LAK": 67}, "agreement": "All 3 methods with a value have it raise the resistance, by 63% to 67%.", "in_r²SCAN": {"guest's_neighbours_within_1.25_times_its_shortest_bonds_A": {"Ru": [1.99, 2.01, 2.08, 2.13, 2.16, 2.23]}, "widening_over_the_clean_boundary_A": 0.34, "grains'_slide_from_the_start_A": 0.31, "largest_change_in_a_distance_under_3.5_A_from_the_start_A": 0.33, "guest's_Bader_charge_e": -0.07}, "notes_on_the_results": {"doubts": ["In r²SCAN and PBEsol and LAK this cell or the clean one lacks the second, refined self-consistent run, so their difference is less sure."]}}], "the_boundary": {"about": "In r²SCAN, for the clean boundary in the periodic bicrystal. A bond joins atoms within 3.24 Å. An atom is disturbed if its neighbours lie, as a root mean square, over a tenth of the shortest bond from their places in either grain.", "lattice_constants_A": [2.704, 2.704, 4.262], "energy_J_m2": 0.995, "excess_volume_A3_per_A2": 0.05, "repeat's_area_A2": 20.9, "the_boundary's_plane_is": "no mirror or glide plane", "disturbed_atoms_per_nm2": 23.9, "net_bonds_missing_per_nm2": 0.0, "shortest_distances_A": {"bicrystal": {"Ru–Ru": 2.52}, "bulk": {"Ru–Ru": 2.64}}}, "structure_at_4.77_guests_per_nm2": {"guest's_place_among_the_atoms_between_counted_from_0": 16, "repeat_in_the_plane_A": [[4.6836, 0.0, 0.0], [-2.3418, 4.4716, 0.0]], "lower_crystal": {"fills_the_heights_below_A": 2.935, "vectors_A": [[4.6836, 0.0, 0.0], [-2.3418, 4.4716, 0.0], [-2.3418, 0.4088, 1.2888]], "atoms_A": [["Ru", 0.963, 1.947, 5.834], ["Ru", 2.524, -0.084, 6.479]]}, "atoms_between_A": [["Ru", 0.961, 1.129, 3.256], ["Ru", 0.181, 3.572, 3.9], ["Ru", 3.303, 1.541, 4.547], ["Ru", 2.527, 3.982, 5.191], ["Ru", 0.964, 1.952, 5.836], ["Ru", 0.182, 4.389, 6.483], ["Ru", 3.307, 2.357, 7.116], ["Ru", 0.182, 0.326, 7.758], ["Ru", 0.962, 2.765, 8.415], ["Ru", 2.53, 0.735, 9.048], ["Ru", -1.378, 3.194, 9.707], ["Ru", 0.146, 1.163, 10.34], ["Ru", 0.983, 3.569, 11.018], ["Ru", 2.522, 1.516, 11.617], ["Ru", -1.335, 4.038, 12.215], ["Ru", 0.098, 1.873, 12.922], ["B", 2.779, 2.524, 13.418], ["Ru", 1.183, 4.021, 13.84], ["Ru", 1.804, 1.37, 14.711], ["Ru", -1.21, 3.422, 15.216], ["Ru", -0.433, 0.991, 15.928], ["Ru", 1.092, 3.043, 16.533], ["Ru", 1.886, 0.604, 17.199], ["Ru", -1.236, 2.642, 17.812], ["Ru", 4.219, 0.197, 18.467], ["Ru", 1.1, 2.233, 19.114], ["Ru", -0.462, 4.257, 19.769], ["Ru", 3.442, 1.816, 20.403], ["Ru", 1.881, 3.847, 21.049], ["Ru", 1.1, 1.409, 21.692], ["Ru", -0.462, 3.44, 22.335], ["Ru", 3.443, 0.997, 22.981]], "upper_crystal": {"fills_the_heights_above_A": 23.305, "vectors_A": [[-4.6836, 0.0, 0.0], [2.3418, -4.4716, 0.0], [2.3418, -0.4088, 1.2888]], "atoms_A": [["Ru", 3.442, -2.25, 19.116], ["Ru", 1.88, -0.218, 19.761]]}}, "run_times": ["r²SCAN relaxation between two leads, in our DFT code (53 atoms): 9 s on one H200.", "r²SCAN relaxation of a bicrystal and its third vector, in our DFT code, 2 runs (81 to 161 atoms): 108 to 1,236 s each on 32 vCPUs (AMD EPYC, Intel Xeon).", "r²SCAN relaxation of a bicrystal and its third vector, in our DFT code, 2 runs (80 to 160 atoms): 14 to 18 s each on one H200.", "r²SCAN relaxation between two leads, in our DFT code, 3 runs (54 to 209 atoms): 65 to 489 s each on 32 vCPUs (AMD EPYC, Intel Xeon).", "r²SCAN transmission in our DFT code, 3 runs (77 to 305 atoms): 71 to 528 s each on one H100.", "PBEsol transmission in our DFT code, 2 runs (155 to 305 atoms): 129 to 449 s each on one H100.", "LAK transmission in our DFT code, 2 runs (155 to 305 atoms): 166 to 718 s each on one H100.", "PBEsol transmission in our DFT code, 2 runs (77 to 78 atoms): 411 to 1,539 s each on 32 vCPUs (AMD EPYC, Intel Xeon).", "LAK transmission in our DFT code, 2 runs (77 to 78 atoms): 670 to 678 s each on 32 vCPUs (AMD EPYC).", "r²SCAN relaxation of a bicrystal and its third vector, in our DFT code, 2 runs (40 to 41 atoms): 38 to 74 s each on 16 vCPUs (AMD EPYC).", "r²SCAN transmission in our DFT code (78 atoms): 534 s on 32 vCPUs (AMD EPYC)."]}